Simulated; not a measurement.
{"formula": "TaV2WMo5", "space_group": "Cmc2_1", "property": "Bader charges", "method": {"name": "r²SCAN, with Bader's analysis of the density", "program": "our DFT code", "known_error": "In our tests on over 100 crystals, our DFT code's and VASP's mean charges of an element differed by 0.01 e in the median, and by about 0.3 e at most, in perchlorates, where our DFT code's match a calculation with all the electrons."}, "notes": ["Sites are numbered by element in the order of the structure's list, and are given only where an element's atoms differ by 0.05 e or more.", "A Bader charge is not an oxidation state: in a salt it's usually smaller, and in an alloy it also counts how the atoms share the space.", "Our own script averages the atoms' charges, and gives any maximum of the density on a bond between two like atoms of a non-metal or metalloid to those atoms.", "Electrons between the atoms, as in an electride, count as an atom's unless the density has a maximum there.", "The values leave out spin–orbit coupling."], "values": {"mean_charges_e": {"Ta": 0.29, "V": 0.63, "W": -0.5, "Mo": -0.21}, "charges_of_unlike_sites_e": {"Mo1": -0.32, "Mo2": -0.3, "Mo3": -0.18, "Mo4": -0.06, "Mo5": -0.19}, "mean_basin_volumes_Å3": {"Ta": 16.2, "V": 11.1, "W": 17.9, "Mo": 16.4}}, "structure": {"cell": {"a": 3.13, "b": 13.29, "c": 13.272}, "sites": [["Ta", "4a", 0, 0.0817, 0], ["V", "4a", 0, 0.4141, 0.0012], ["V", "4a", 0, 0.4169, 0.3321], ["W", "4a", 0, 0.2473, 0.5006], ["Mo", "4a", 0, 0.0818, 0.3356], ["Mo", "4a", 0, 0.0836, 0.6682], ["Mo", "4a", 0, 0.2496, 0.835], ["Mo", "4a", 0, 0.251, 0.1683], ["Mo", "4a", 0, 0.4181, 0.6703]], "relaxed_in": "r²SCAN", "starting_structure": "a calculated one from the Alexandria database"}, "ground_state": {"method": "r²SCAN", "program": "our DFT code", "energy_above_hull_meV_per_atom": 49, "magnetic_order": "none"}, "run_times": {"this_property": ["Our DFT code, r²SCAN single point with Bader charges (18 atoms, 324 k-points): 47 s on 16 vCPUs (Intel Xeon)."]}}